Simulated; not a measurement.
{"formula": "BaFe2O(BO3)2", "space_group": "R32", "property": "band gap", "method": {"name": "HSE06, without phonons or spin–orbit coupling", "program": "dft", "known_error": "In our tests on 44 magnetic insulators of 3d metals, HSE06 missed the measured gap, mostly an edge of absorption, by 0.7 eV on average, and was usually too wide."}, "notes": ["Whether the gap is direct is judged in the zone of the magnetic cell, which is twice as large as the crystal's primitive cell and folds its bands.", "Excitations within a partly filled d shell can absorb light far below this gap.", "The remaining notes are on the crystal's structure and ground state.", "r²SCAN+U can choose the wrong magnetic order, or give one to a crystal that really has none."], "caution": "The crystal's structure or ground state is in some doubt; see the notes after the results.", "values": {"band_gap_eV": 4.6, "gap_type": "indirect, but nearly direct", "least_direct_gap_eV": 4.62, "sizes_of_the_largest_moments_within_atomic_spheres_μB": {"Fe": 3.72}}, "structure": {"cell": {"a": 5.148, "c": 25.485}, "sites": [["Ba", "3a", 0, 0, 0], ["Fe", "6c", 0, 0, 0.4303], ["B", "6c", 0, 0, 0.2658], ["O", "3b", 0, 0, 0.5], ["O", "18f", 0.0405, 0.4388, 0.9348]], "relaxed_in": "r²SCAN+U (U = 2.5 eV on Fe)", "starting_structure": "a calculated one from the Alexandria database"}, "ground_state": {"method": "r²SCAN+U", "program": "dft", "energy_above_hull_meV_per_atom": 61, "band_gap_eV": 3.42, "magnetic_order": "antiferromagnetic"}, "notes_on_the_results": {"notes": ["The remaining notes are on the crystal's structure and ground state.", "In its magnetic order, a distortion shifts atoms by up to 0.01 Å, which is averaged out in the structure that is given."]}, "run_times": {"this_property": ["HSE06 single point with band energies (24 atoms, 16 k-points, bands at 5 k-points, spin-polarised): 92 s on 16 vCPUs (AMD EPYC)."]}}